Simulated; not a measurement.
{"material": "amorphous SiO₂/largely crystalline HfO₂ with an oxide layer of 75% La and 25% Tc", "family": "dipole layers between amorphous silica and largely crystalline hafnia", "design": {"dopant": "La", "codopant": "Tc", "share": 25}, "added_cations_1e14_per_cm2": {"La": 5.44, "Tc": 1.81}, "method": "Learned potentials made this structure. NEP89 quenched the two films, and PET-MAD relaxed them, and then, with every mass set to 25 u, melted the middle of the stack at 5000 K, held it at 3200 K for 4.5 ps, cooled it to 1400 K in 9 ps and then to 100 K, and relaxed it. r²SCAN at 500 eV (PAW, Γ point, dipole correction) then relaxed it for up to 12 steps, towards 0.12 eV/Å. Atoms tagged 0 stayed where the potentials put them, and those tagged 2 moved as one body. The undoped stacks' and crystalline oxides' values were calculated beforehand in the DFT code, with the same PAW files. A threshold shift is the vacuum step of a blank, which is the same stack with a layer of HfO₂, less this stack's. In trials with Tc alone, no chain of bonds joined the silica to the hafnia in 8 of 11 cells. The shift of such a cell is that of two separate faces with the oxide between them, and not of a bonded gate stack.", "check_against_measurements": "This method missed its check: for six elements, differences between mean shifts were 0.32 V off, where 0.25 was allowed and predicting no change gives 0.44. That supports a large change's direction, and not its size. The other quantities are unchecked. No measured shift was compared for Tc.", "limits": "There is no silicon channel, gate metal or fixed charge, and the layer was put at the interface by hand. The potentials have no explicit long-range electrostatics. PET-MAD's energies favour large dipoles more than r²SCAN's do, so it probably exaggerates differences between layers. The slab's free faces can set its gap. The melt's height is fixed by an assumed volume for each oxide, which the added thickness mostly repeats.", "note": "This is one small glass. Its step scatters from glass to glass by 0.6 to 1.2 V, depending on the layer, so only the mean of many is a prediction. A state's shares are as the DFT code divides it among the atoms, and another division would give other shares.", "zero_of_the_shifts": "The blank only adds HfO₂ to HfO₂, which should shift nothing, yet its vacuum step lies 0.26 ± 0.05 V from that of the stack with no layer, for an unknown cause. So the zero of these shifts is unsure by about that much, and those from the blank were mostly more negative than the measured ones.", "threshold_shift_of_all_cells_V": {"mean": -0.511, "standard_error": 0.071, "cells": 113, "mean_from_the_stack_with_no_layer": -0.247}, "r2SCAN": {"vacuum_step_hafnia_less_silica_eV": -0.962, "slab_gap_eV": 1.094, "highest_filled_state_shares": {"Si": 0.01, "O": 0.95, "Hf": 0.03, "La": 0.01, "Tc": 0.0}, "lowest_empty_state_shares": {"Si": 0.01, "O": 0.47, "Hf": 0.0, "La": 0.02, "Tc": 0.5}, "threshold_shift_V": -1.343, "largest_force_left_eV_per_angstrom": 0.086, "dopants": {"La": {"effective_coordination_number": 5.63, "oxygen_bond_angstrom": 2.461, "share_of_its_oxygens_on_Si": 0.61, "share_of_its_oxygens_on_Hf": 0.46}, "Tc": {"effective_coordination_number": 4.18, "oxygen_bond_angstrom": 1.754, "share_of_its_oxygens_on_Si": 0.22, "share_of_its_oxygens_on_Hf": 0.11}}, "Si_O_Si_bridges": 39, "oxygens_on_one_Si": 19, "O_O_bonds": 0}, "structure_from_the_learned_potentials": {"cell_angstrom": [10.5, 10.5, 30.0], "elements": "Si O Si Si Si O O Si O O Si O O O O O Si O Si O O O O Si O Si Si O O O O Si O O O Si Si Si O O O Si Si Si Si O Si O O O O O O Si O O Si O O O O O O O O O Si O O Si O O Hf Hf O O O O Hf O Hf O O O O O O O Hf O O O O Hf Hf O O O Hf Hf O O Hf Hf O O O Hf O O O O O O O Hf Hf O Hf O O O O O O O O Hf O Hf O Hf Hf O O Hf O Hf O Hf O Hf Hf O O O O O La La O O O La O O La O O O La Tc O O Tc O La O", "tags": "000101000001100001110101011000110100001110110110101011000011010011101011212221211122111211212222122122212211221122212211112211121211211221221111111111111111111111111111", "positions_angstrom": [[4.517, 4.554, 6.078], [3.075, 4.313, 6.772], [4.161, 9.939, 6.096], [7.511, 7.002, 11.929], [8.043, 7.101, 6.161], [4.312, 0.46, 10.106], [4.951, 3.144, 5.422], [3.866, 0.668, 8.576], [1.1, 3.578, 8.438], [8.564, 9.489, 8.527], [5.426, 1.963, 6.439], [0.35, 9.876, 13.013], [9.634, 4.0, 13.115], [9.339, 2.092, 8.167], [1.422, 2.11, 6.331], [8.844, 5.83, 5.565], [1.598, 0.598, 6.912], [3.396, 8.41, 17.68], [3.904, 9.674, 11.041], [8.245, 0.146, 10.898], [9.036, 8.365, 6.223], [7.444, 7.725, 13.384], [6.899, 2.22, 7.004], [9.753, 4.064, 14.756], [2.257, 0.732, 8.39], [4.741, 6.756, 10.63], [8.772, 9.351, 10.146], [7.51, 6.721, 7.659], [4.508, 1.939, 7.793], [8.569, 0.456, 6.27], [2.047, 2.523, 19.434], [0.969, 9.054, 11.749], [5.689, 4.797, 7.185], [5.586, 6.024, 9.481], [2.621, 10.382, 5.876], [6.006, 6.187, 7.958], [9.541, 4.578, 6.28], [8.461, 1.982, 6.785], [2.285, 9.779, 11.15], [5.86, 6.579, 11.861], [7.748, 8.165, 10.788], [9.264, 9.726, 7.06], [2.017, 1.951, 17.664], [2.146, 6.122, 12.134], [1.624, 3.633, 6.885], [4.73, 9.711, 12.402], [6.934, 4.248, 16.06], [5.227, 0.574, 5.624], [4.396, 8.293, 10.293], [0.638, 4.596, 6.021], [5.656, 4.801, 15.177], [5.017, 7.252, 7.237], [1.124, 1.908, 13.544], [4.088, 6.966, 17.395], [9.304, 4.631, 7.914], [4.519, 5.859, 5.087], [5.155, 7.275, 5.61], [0.322, 10.137, 7.104], [8.354, 4.779, 15.303], [3.331, 6.054, 10.984], [6.736, 7.377, 5.226], [1.535, 7.628, 12.284], [4.384, 8.617, 5.189], [4.37, 9.854, 7.735], [5.424, 7.259, 16.487], [9.711, 3.723, 10.381], [9.822, 4.715, 11.686], [8.979, 3.137, 5.763], [4.317, 6.037, 18.731], [10.008, 3.449, 8.799], [8.604, 5.838, 11.637], [0.853, 5.27, 11.651], [3.662, 2.968, 23.392], [1.974, 6.704, 20.74], [8.905, 1.558, 22.907], [3.664, 1.596, 24.867], [1.914, 4.086, 23.09], [3.501, 8.031, 21.175], [0.163, 2.972, 23.388], [8.985, 0.052, 19.133], [5.211, 6.924, 20.67], [7.553, 9.467, 17.318], [5.41, 1.558, 22.906], [3.66, 6.856, 24.838], [0.019, 0.059, 15.682], [10.302, 4.944, 17.784], [3.041, 9.694, 14.809], [1.917, 9.343, 23.078], [7.285, 4.074, 19.435], [2.856, 3.532, 17.564], [7.162, 4.417, 24.911], [1.587, 4.868, 20.05], [3.659, 4.414, 24.913], [0.165, 8.226, 23.359], [5.41, 5.564, 24.476], [8.91, 4.083, 23.096], [2.432, 1.642, 16.079], [3.668, 9.652, 24.897], [8.915, 0.302, 24.484], [2.048, 1.168, 20.881], [5.41, 4.084, 23.1], [0.164, 4.417, 24.905], [7.165, 8.223, 23.363], [5.572, 1.582, 20.757], [0.161, 6.856, 24.83], [5.408, 6.811, 22.884], [3.791, 5.491, 21.065], [0.96, 6.222, 16.967], [5.419, 9.341, 23.081], [1.914, 6.816, 22.88], [10.302, 7.737, 16.65], [7.22, 2.821, 21.237], [7.159, 1.598, 24.868], [0.166, 9.654, 24.897], [0.164, 1.597, 24.858], [9.051, 1.278, 20.78], [3.666, 8.224, 23.36], [7.159, 6.857, 24.839], [7.278, 9.437, 19.478], [9.161, 4.909, 20.14], [7.105, 4.974, 17.552], [5.41, 3.212, 19.397], [8.906, 6.813, 22.881], [7.169, 9.653, 24.902], [3.834, 0.243, 20.564], [0.374, 2.134, 17.764], [0.403, 0.098, 20.73], [1.914, 5.564, 24.469], [7.269, 0.267, 21.081], [7.159, 2.97, 23.394], [0.102, 2.66, 21.215], [8.756, 6.732, 20.771], [8.912, 5.564, 24.471], [2.297, 0.385, 18.384], [7.154, 8.06, 21.239], [5.417, 0.302, 24.485], [1.918, 1.56, 22.905], [0.119, 3.655, 19.259], [8.914, 9.341, 23.079], [1.918, 0.302, 24.483], [6.813, 5.692, 20.464], [4.187, 9.959, 18.683], [3.518, 4.075, 19.63], [0.136, 7.619, 21.175], [2.95, 5.669, 13.468], [9.784, 2.517, 15.246], [5.488, 8.422, 19.27], [0.609, 4.873, 15.219], [6.992, 10.077, 12.662], [2.953, 3.746, 15.216], [5.92, 0.509, 19.02], [5.732, 9.933, 14.839], [4.582, 0.482, 16.911], [8.518, 1.244, 17.006], [3.722, 2.721, 21.286], [8.744, 0.88, 13.666], [0.389, 9.226, 18.61], [10.301, 8.918, 10.603], [8.71, 2.595, 19.122], [1.411, 7.158, 18.804], [4.903, 6.842, 14.311], [10.433, 0.851, 14.149], [4.339, 1.731, 14.248], [8.647, 7.798, 19.083], [4.262, 0.295, 15.208], [3.031, 6.168, 16.372], [7.952, 7.367, 16.803], [6.929, 2.671, 16.304]]}, "structure_after_r2SCAN": {"cell_angstrom": [10.5, 10.5, 30.0], "elements": "Si O Si Si Si O O Si O O Si O O O O O Si O Si O O O O Si O Si Si O O O O Si O O O Si Si Si O O O Si Si Si Si O Si O O O O O O Si O O Si O O O O O O O O O Si O O Si O O Hf Hf O O O O Hf O Hf O O O O O O O Hf O O O O Hf Hf O O O Hf Hf O O Hf Hf O O O Hf O O O O O O O Hf Hf O Hf O O O O O O O O Hf O Hf O Hf Hf O O Hf O Hf O Hf O Hf Hf O O O O O La La O O O La O O La O O O La Tc O O Tc O La O", "tags": "000101000001100001110101011000110100001110110110101011000011010011101011212221211122111211212222122122212211221122212211112211121211211221221111111111111111111111111111", "positions_angstrom": [[4.517, 4.554, 6.078], [3.075, 4.313, 6.772], [4.161, 9.939, 6.096], [7.469, 7.092, 11.915], [8.043, 7.101, 6.161], [4.337, 0.439, 10.107], [4.951, 3.144, 5.422], [3.866, 0.668, 8.576], [1.1, 3.578, 8.438], [8.564, 9.489, 8.527], [5.426, 1.963, 6.439], [0.307, 9.902, 12.975], [9.633, 4.003, 12.99], [9.339, 2.092, 8.167], [1.422, 2.11, 6.331], [8.844, 5.83, 5.565], [1.598, 0.598, 6.912], [3.418, 8.6, 17.476], [3.885, 9.616, 10.98], [8.309, 0.225, 10.894], [9.036, 8.365, 6.223], [7.374, 7.833, 13.359], [6.899, 2.22, 7.004], [9.793, 4.13, 14.616], [2.257, 0.732, 8.39], [4.712, 6.771, 10.567], [8.777, 9.403, 10.143], [7.51, 6.721, 7.659], [4.508, 1.939, 7.793], [8.569, 0.456, 6.27], [2.079, 2.705, 19.187], [0.96, 9.098, 11.703], [5.689, 4.797, 7.185], [5.582, 5.995, 9.469], [2.621, 10.382, 5.876], [6.006, 6.187, 7.958], [9.541, 4.578, 6.28], [8.461, 1.982, 6.785], [2.277, 9.825, 11.112], [5.828, 6.665, 11.802], [7.725, 8.256, 10.781], [9.264, 9.726, 7.06], [2.066, 2.134, 17.453], [2.122, 6.181, 12.052], [1.624, 3.633, 6.885], [4.7, 9.47, 12.344], [6.918, 4.39, 15.821], [5.227, 0.574, 5.624], [4.33, 8.28, 10.138], [0.638, 4.596, 6.021], [5.66, 5.012, 14.966], [5.017, 7.252, 7.237], [1.096, 1.863, 13.402], [4.122, 7.163, 17.195], [9.304, 4.631, 7.914], [4.519, 5.859, 5.087], [5.155, 7.275, 5.61], [0.322, 10.137, 7.104], [8.394, 4.858, 15.126], [3.293, 6.078, 10.894], [6.736, 7.377, 5.226], [1.534, 7.689, 12.25], [4.384, 8.617, 5.189], [4.37, 9.854, 7.735], [5.457, 7.462, 16.286], [9.667, 3.769, 10.348], [9.79, 4.797, 11.615], [8.979, 3.137, 5.763], [4.355, 6.21, 18.502], [10.008, 3.449, 8.799], [8.574, 5.929, 11.624], [0.816, 5.359, 11.56], [3.69, 3.165, 23.141], [1.998, 6.876, 20.491], [8.933, 1.754, 22.656], [3.692, 1.793, 24.616], [1.942, 4.283, 22.839], [3.523, 8.218, 20.894], [0.191, 3.168, 23.136], [9.016, 0.201, 18.892], [5.238, 7.097, 20.435], [7.595, 9.596, 17.064], [5.438, 1.754, 22.655], [3.688, 7.053, 24.586], [0.281, 0.185, 15.648], [10.297, 5.155, 17.563], [3.007, 9.882, 14.657], [1.945, 9.54, 22.827], [7.31, 4.241, 19.228], [2.908, 3.713, 17.34], [7.19, 4.614, 24.66], [1.616, 5.041, 19.792], [3.687, 4.611, 24.661], [0.193, 8.423, 23.107], [5.438, 5.761, 24.225], [8.939, 4.28, 22.844], [2.556, 1.805, 15.869], [3.696, 9.849, 24.645], [8.943, 0.498, 24.233], [2.076, 1.356, 20.641], [5.438, 4.281, 22.849], [0.192, 4.613, 24.654], [7.193, 8.42, 23.112], [5.609, 1.752, 20.522], [0.189, 7.053, 24.579], [5.436, 7.008, 22.633], [3.815, 5.672, 20.83], [0.997, 6.37, 16.715], [5.447, 9.538, 22.83], [1.942, 7.013, 22.629], [10.344, 7.869, 16.349], [7.237, 3.012, 20.997], [7.187, 1.795, 24.617], [0.194, 9.851, 24.645], [0.192, 1.794, 24.606], [9.098, 1.441, 20.541], [3.694, 8.42, 23.109], [7.187, 7.053, 24.588], [7.327, 9.578, 19.273], [9.186, 5.065, 19.916], [7.106, 5.082, 17.322], [5.439, 3.362, 19.156], [8.934, 7.009, 22.63], [7.197, 9.85, 24.651], [3.877, 0.434, 20.346], [0.429, 2.334, 17.496], [0.436, 0.282, 20.493], [1.942, 5.761, 24.218], [7.315, 0.442, 20.852], [7.188, 3.167, 23.142], [0.14, 2.839, 20.956], [8.795, 6.893, 20.531], [8.94, 5.761, 24.22], [2.334, 0.567, 18.167], [7.206, 8.243, 20.99], [5.445, 0.499, 24.234], [1.946, 1.757, 22.654], [0.141, 3.834, 19.005], [8.942, 9.538, 22.828], [1.946, 0.499, 24.231], [6.845, 5.879, 20.219], [4.233, 10.127, 18.487], [3.556, 4.25, 19.401], [0.166, 7.795, 20.917], [2.958, 5.778, 13.369], [9.801, 2.551, 15.063], [5.537, 8.584, 19.028], [0.643, 4.945, 15.032], [6.932, 10.234, 12.597], [3.228, 3.97, 15.042], [5.991, 0.663, 18.791], [5.643, 10.2, 14.668], [4.607, 0.703, 16.762], [8.364, 1.336, 16.817], [3.74, 2.908, 21.04], [8.684, 0.688, 13.896], [0.425, 9.385, 18.328], [10.304, 8.947, 10.565], [8.728, 2.753, 18.879], [1.436, 7.316, 18.537], [4.808, 7.235, 14.142], [10.438, 0.862, 14.118], [4.282, 1.924, 13.988], [8.691, 7.946, 18.833], [4.153, 0.56, 15.073], [3.084, 6.377, 16.148], [7.996, 7.467, 16.564], [6.85, 2.802, 15.986]]}, "run_times": ["melt and quench of 2 cells with the learned potential PET-MAD, 64 runs (168 atoms): 2,134 to 11,784 s each on 4 vCPUs (AMD EPYC, Intel Xeon).", "r²SCAN relaxation, 128 runs (168 atoms): 155 to 1,141 s each on 16 vCPUs (AMD EPYC, Intel Xeon).", "HSE06 single point, 4 runs (168 atoms): 984 to 2,833 s each on 16 vCPUs (AMD EPYC, Intel Xeon)."]}